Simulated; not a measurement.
{"formula": "Cu2ZnZrS4", "space_group": "I-42m", "property": "electric field gradients and quadrupole couplings", "method": {"name": "r²SCAN", "program": "dft", "known_error": "In our tests on 74 crystals, 83 quadrupole couplings of various elements lay typically 10% from the measured ones, and within 25% four times in five, though small ones can be far off."}, "notes": ["The gradients are for atoms at rest. Vzz is the tensor's principal value of largest size. A coupling is the size of eQVzz/h, for the isotope's tabulated quadrupole moment Q (Stone, IAEA, INDC(NDS)-0833, 2021).", "The remaining notes are on the crystal's structure and ground state.", "r²SCAN puts Cu's and Ag's filled d levels too high, so such a compound's gap is typically 0.6 to 1.1 eV too narrow, and can close."], "structure": {"cell": {"a": 5.475, "c": 10.6}, "sites": [["Cu", "4d", 0, 0.5, 0.25], ["Zn", "2a", 0, 0, 0], ["Zr", "2b", 0, 0, 0.5], ["S", "8i", 0.2421, 0.2421, 0.1317]], "relaxed_in": "r²SCAN", "starting_structure": "a calculated one from the Alexandria database"}, "values": {"sites": {"Cu": {"Vzz_1e21_V_per_m2": -0.63, "asymmetry": 0.0, "Vzz_axis": "along c", "isotope": "63Cu", "quadrupole_coupling_size_MHz": 3.34, "highest_NQR_line_MHz": 1.67}, "Zn": {"Vzz_1e21_V_per_m2": 0.11, "asymmetry": 0.0, "isotope": "67Zn", "quadrupole_coupling_size_MHz": 0.325, "highest_NQR_line_MHz": 0.098}, "Zr": {"Vzz_1e21_V_per_m2": 2.89, "asymmetry": 0.0, "isotope": "91Zr", "quadrupole_coupling_size_MHz": 12.3, "highest_NQR_line_MHz": 3.69}, "S": {"Vzz_1e21_V_per_m2": -3.04, "asymmetry": 0.79, "isotope": "33S", "quadrupole_coupling_size_MHz": 5.1, "highest_NQR_line_MHz": 2.8}}}, "ground_state": {"method": "r²SCAN", "program": "dft", "energy_above_hull_meV_per_atom": 68, "magnetic_order": "none"}, "notes_on_the_results": {"notes": ["By Löwdin's projections, Cu's d orbitals hold 9.78 electrons, and dxy + dx²−y² − (dxz + dyz)/2 − dz² is −0.03, with z along the axis of Vzz. These counts move charge from anions to cations, so they compare only between sites with like neighbours, and to about 0.03 electron. A positive imbalance makes Vzz more positive, but uneven p orbitals, which aren't counted, often outweigh it."]}, "run_times": {"this_property": ["r²SCAN single point with electric field gradients (8 atoms, 245 k-points): 12 s on 4 vCPUs (AMD EPYC).", "r²SCAN single point (8 atoms, 245 k-points): 13 s on 4 vCPUs (AMD EPYC).", "Together these used 1.7 vCPU-minutes."]}}